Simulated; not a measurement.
{"formula": "Zr6CuSb2", "space_group": "P-62m", "property": "electric field gradients and quadrupole couplings", "method": {"name": "r²SCAN", "program": "dft", "known_error": "In our tests on 74 crystals, 83 quadrupole couplings of various elements lay typically 10% from the measured ones, and within 25% four times in five, though small ones can be far off."}, "notes": ["The gradients are for atoms at rest. Vzz is the tensor's principal value of largest size. A coupling is the size of eQVzz/h, for the isotope's tabulated quadrupole moment Q (Stone, IAEA, INDC(NDS)-0833, 2021). A site's number counts its element's sites in the structure's order.", "Spin–orbit coupling is left out, which can move the gradients at and beside Sb. In our tests it moved some heavy elements' by next to nothing, and Bi's in Bi₂Se₃ by over half."], "caution": "Some of these results are doubtful; see the notes after them.", "values": {"sites": {"Zr1": {"Vzz_1e21_V_per_m2": -5.6, "asymmetry": 0.87, "isotope": "91Zr", "quadrupole_coupling_size_MHz": 23.8, "highest_NQR_line_MHz": 6.44}, "Zr2": {"Vzz_1e21_V_per_m2": 3.31, "asymmetry": 0.37, "isotope": "91Zr", "quadrupole_coupling_size_MHz": 14.1, "highest_NQR_line_MHz": 4.12}, "Cu": {"Vzz_1e21_V_per_m2": 0.35, "asymmetry": 0.0, "Vzz_axis": "along c", "isotope": "63Cu", "quadrupole_coupling_size_MHz": 1.87, "highest_NQR_line_MHz": 0.934}, "Sb": {"Vzz_1e21_V_per_m2": 3.05, "asymmetry": 0.0, "isotope": "121Sb", "quadrupole_coupling_size_MHz": 40.1, "highest_NQR_line_MHz": 12.0}}}, "structure": {"cell": {"a": 7.728, "c": 3.768}, "sites": [["Zr", "3f", 0.4037, 0, 0], ["Zr", "3g", 0.7582, 0, 0.5], ["Cu", "1a", 0, 0, 0], ["Sb", "2d", "1/3", "2/3", 0.5]], "relaxed_in": "r²SCAN", "starting_structure": "a calculated one from the Alexandria database"}, "ground_state": {"method": "r²SCAN", "program": "dft", "energy_above_hull_meV_per_atom": 0, "magnetic_order": "none"}, "notes_on_the_results": {"notes": ["By Löwdin's projections, Cu's d orbitals hold 9.55 electrons, and dxy + dx²−y² − (dxz + dyz)/2 − dz² is +0.05, with z along the axis of Vzz. These counts move charge from anions to cations, so they compare only between sites with like neighbours, and to about 0.03 electron. A positive imbalance makes Vzz more positive, but uneven p orbitals, which aren't counted, often outweigh it.", "At Zr1, Zr2 and Sb, a coarser mesh of k-points may change the gradient by up to a quarter, or by 0.04 × 10²¹ V/m² where it is small.", "Where the asymmetry is near 1, Vzz's sign and axis say little."]}, "run_times": {"this_property": ["r²SCAN single point with electric field gradients (9 atoms, 2,662 k-points): 24 s on 16 vCPUs (AMD EPYC).", "r²SCAN single point with electric field gradients (9 atoms, 1,377 k-points): 68 s on 4 vCPUs (Intel Xeon).", "r²SCAN single point (9 atoms, 637 k-points): 34 s on 4 vCPUs (AMD EPYC).", "Together these used 13 vCPU-minutes."]}}